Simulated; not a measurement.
{"formula": "La3AuC", "space_group": "P2_1/m", "property": "optical response and colour of a metal", "method": {"name": "r²SCAN", "program": "dft", "known_error": "In our tests on 21 metals, its reflectance near 633 nm missed the measured one by 4 percentage points in the median, but by 19 to 28 in copper, TiN and AuAl₂, and in an earlier test by 38 in VN."}, "notes": ["The spectrum is that of independent particles, without local fields or spin–orbit coupling. The free electrons' damping isn't calculated, but taken as 0.1 eV. The transitions between bands are smeared by 0.1 eV, and their lifetimes, which would smooth peaks and dips, are left out.", "A reflectance is a flat surface's at normal incidence, and the colour is that of its mirror reflection in daylight. They and ε are means over polarisations. The film is free-standing and has that mean ε, and the sunlight is AM1.5G. The sphere is far smaller than the wavelength, and a value for a range is a mean over photon energy. The dip is the lowest clear local minimum from 390 to 750 nm, and its place is only rough.", "r²SCAN puts the filled d bands of Au too high, so any transitions from them begin too low, in a true metal by some tenths of an eV. r²SCAN misplaces the f levels of La, so the transitions from or to them are unreliable.", "The lowest plasmon is taken as the first energy at which ε₁ rises through zero with an ε₂ under 2, or under 5 if that zero is sharp. The strongest peak of energy loss can lie far higher. Over 8 eV ε₁ often grazes zero, so the plasmon can be many eV wide, and another zero could have counted. Its energy hasn't been tested against measurement."], "caution": "The crystal's structure or ground state is in some doubt; see the notes after the results.", "values": {"unscreened_plasma_energy_of_free_electrons_eV": 2.35, "least_unscreened_plasma_energy_over_polarisations_eV": 2.19, "polarisation_of_plasmon_and_onset": "in the direction in which the crystal conducts best", "lowest_plasmon_eV": 11.1, "interband_onset_eV": null, "reflectance_percent": {"450 nm": 44, "550 nm": 49, "633 nm": 46, "650 nm": 46}, "permittivity_at_633_nm": {"ε1": 1.1, "ε2": 14}, "dip_in_reflectance": {"wavelength_nm": 610, "reflectance_percent": 46}, "interband_ε2": {"0.5 eV": 60, "0.75 eV": 44, "1 eV": 28, "1.25 eV": 19, "1.5 eV": 17, "2 eV": 14, "3 eV": 9.4, "5 eV": 5.9}, "colour_CIELAB": {"L*": 75, "a*": -5, "b*": 3, "C*": 6}, "sunlight_absorbed_by_an_opaque_piece_percent": 47, "daylight_through_a_10_nm_film_percent": 31, "width_of_hyperbolic_range_eV": 0.0, "absorption_of_a_small_sphere_in_water_um2_per_um3": {"400 to 700 nm": 21, "700 to 1350 nm": 7.6}, "mean_interband_ε2_from_800_to_2500_nm": 31}, "structure": {"cell": {"a": 7.508, "b": 3.871, "c": 9.906, "beta": 106.87}, "sites": [["La", "2e", 0.0852, 0.25, 0.3743], ["La", "2e", 0.2195, 0.25, 0.9176], ["La", "2e", 0.5829, 0.25, 0.3208], ["Au", "2e", 0.7519, 0.25, 0.8317], ["C", "2e", 0.1684, 0.25, 0.652]], "relaxed_in": "r²SCAN", "starting_structure": "a calculated one from the Alexandria database"}, "ground_state": {"method": "r²SCAN", "program": "dft", "energy_above_hull_meV_per_atom": 53, "magnetic_order": "none"}, "notes_on_the_results": {"notes": ["The free electrons' plasma energy is 2.35 eV (2.5 along b, 2.3 at 34° from a and 2.2 at 17° from c). The plasmon is given for light polarised in the direction in which the crystal conducts best. That polarisation's ε₁ first rises through zero at 1.23 eV, but with an ε₂ of 20 that is too damped to count as a plasmon. The lowest zero that is sharp, or has little loss, is the plasmon at 11.10 eV.", "For light polarised in the direction in which the crystal conducts best, the ε₂ of the transitions between bands is already over 1 at 0.3 eV, the lowest energy that is looked at, so no onset is given. A clear window, in which it stays under 1 just above the plasmon, is looked for only where the plasmon lies under 5 eV.", "At 633 nm, depending on the polarisation, the reflectance runs from 44 to 48%, a contrast of 4 points.", "The absorption of a small sphere of it in water has no strong, clear peak between 0.5 and 5 eV, but rises to 65 μm² per μm³ by 5 eV. The sphere's plasmon needs ε₁ near −3.5 and a small ε₂.", "From 3.37 eV to 5.32 eV, ε₁ is negative for one polarisation and positive for another, and that is the widest of several such stretches. But to count as hyperbolic it has to be larger in size than ε₂ in both, and no such range is 0.05 eV wide. Within that stretch it comes nearest at 4.80 eV, where ε is −1.3 + 5.8i along b and 1.2 + 5.9i at 52° from c.", "The remaining notes are on the crystal's structure and ground state.", "Started from a learned potential's guess instead, DFT relaxes the crystal into another form, with space group P2_1/m and 27.53 Å³ per atom, which is 8 meV per atom lower, and which the energy above the hull doesn't count."]}, "run_times": {"this_property": ["r²SCAN single point with independent-particle optics (10 atoms, 240 k-points, 120-point k-mesh for the optics, 206 bands, k·p interpolation between the k-points): 96 s on 16 vCPUs (Intel Xeon)."]}}